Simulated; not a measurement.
{"material": "amorphous As₂₈Sb₁₀Te₃₈Se₂₄", "nominal_atomic_percent": {"As": 28.0, "Sb": 10.0, "Se": 24.0, "Te": 38.0}, "how_its_cells_were_made": "A learned potential (a NEP) cooled 6 melts of about 100 atoms (starting temperature 1200 K) at 0.7 K/ps, under 0.3 GPa, and another, PET-MAD, annealed them. VASP, in r²SCAN+rVV10 without spin, then relaxed each glass's atoms and volume at 0 K. The melts were cooled under a load, which was chosen to bring six trial glasses near their measured densities. So fast a quench leaves more disorder than a real glass has, and the composition may really crystallise or unmix.", "cell": "Number 3 of 6. One cell's values scatter about the glass's.", "atoms_in_the_cell": {"As": 28, "Sb": 10, "Se": 24, "Te": 38}, "structure": {"method": "A learned potential's quench, last relaxed in r²SCAN+rVV10 by our DFT code.", "cubic_cell_side_angstrom": 14.715, "positions_angstrom": {"As": [[14.23, 9.46, 12.65], [12.1, 10.7, 6.24], [2.59, 11.37, 1.49], [9.64, 12.03, 10.07], [12.41, 14.16, 10.94], [8.84, 0.58, 7.09], [5.99, 8.45, 12.44], [4.81, 4.37, 10.4], [10.37, 7.63, 7.4], [5.52, 14.56, 10.07], [8.39, 2.61, 10.08], [11.8, 7.48, 0.17], [1.28, 0.64, 9.15], [4.55, 1.66, 12.73], [10.7, 5.44, 10.23], [4.4, 8.96, 3.7], [10.24, 10.03, 3.23], [4.57, 11.23, 8.58], [4.48, 3.69, 14.19], [7.26, 7.04, 10.8], [8.42, 8.37, 0.96], [4.43, 8.29, 6.12], [12.76, 5.2, 0.13], [9.58, 9.64, 10.91], [6.37, 0.64, 0.61], [7.02, 1.37, 12.99], [0.39, 5.85, 0.47], [13.77, 9.92, 0.37]], "Sb": [[5.84, 12.35, 2.8], [13.75, 6.38, 7.58], [5.4, 14.71, 5.93], [14.06, 4.6, 11.4], [0.44, 3.02, 2.75], [5.12, 4.54, 4.91], [6.72, 5.71, 2.01], [8.99, 0.75, 3.32], [4.51, 12.16, 12.81], [0.61, 13.86, 13.51]], "Se": [[6.29, 6.79, 5.69], [5.82, 10.16, 6.83], [3.67, 5.1, 12.41], [9.99, 1.07, 9.17], [7.97, 8.81, 9.34], [5.37, 6.48, 9.42], [12.63, 4.24, 9.21], [12.36, 7.93, 12.55], [11.74, 12.19, 8.95], [7.39, 13.42, 4.95], [9.88, 9.74, 6.3], [4.12, 14.71, 14.49], [6.39, 12.79, 8.6], [9.98, 10.26, 0.81], [7.1, 13.96, 11.81], [7.42, 3.96, 3.82], [2.01, 11.55, 13.35], [4.73, 10.71, 0.7], [3.23, 1.81, 8.16], [3.24, 11.05, 3.98], [11.79, 6.3, 5.9], [3.46, 13.55, 10.76], [14.48, 12.97, 11.22], [4.21, 5.31, 2.52]], "Te": [[10.47, 0.45, 14.31], [2.86, 4.29, 8.58], [1.83, 6.07, 4.83], [9.74, 7.4, 3.04], [1.56, 9.65, 8.08], [0.47, 13.77, 3.26], [11.3, 13.2, 6.0], [8.89, 4.67, 8.48], [14.07, 0.74, 7.38], [10.79, 13.24, 3.21], [9.51, 6.62, 13.96], [7.76, 10.3, 12.83], [6.67, 2.22, 7.21], [10.6, 2.51, 1.58], [0.4, 3.97, 6.02], [10.05, 3.54, 11.93], [13.3, 5.21, 2.7], [13.14, 1.03, 2.72], [10.38, 1.96, 5.5], [1.09, 3.37, 14.63], [7.04, 4.35, 14.25], [12.29, 8.43, 8.98], [2.8, 13.25, 6.95], [4.23, 9.72, 10.96], [4.19, 1.06, 3.66], [1.29, 9.07, 1.47], [12.88, 1.21, 13.07], [1.64, 0.6, 5.28], [10.83, 12.58, 12.39], [1.48, 7.72, 13.08], [7.78, 13.16, 0.77], [12.82, 10.03, 3.71], [0.31, 12.03, 7.54], [0.91, 2.25, 11.22], [0.56, 8.39, 5.69], [6.93, 9.88, 3.63], [13.57, 12.51, 0.6], [1.04, 6.68, 10.47]]}}, "density": {"method": "The volume that VASP's r²SCAN+rVV10 gave after the learned potential's quench.", "known_error": "It was about 4% under the measured density in 32 chalcogenide glasses and films.", "g_per_cm3": 5.24}, "thermal_conductivity": {"method": "Calculated by the harmonic theory of Allen and Feldman, in r²SCAN+rVV10 without spin, by our plane-wave PAW DFT code. That relaxed the cell's atoms again at its volume, to 0.003 eV/Å, and found its force constants by perturbation theory, at 300 eV and Γ. They were interpolated to 4×4×4 wavevectors, with the long-ranged forces of the Born charges. A mode's diffusivity sums its couplings to the others by the heat flux, and we gave that sum's delta function a Gaussian's standard deviation of 0.31 meV, which is four spacings of the lower half of the modes. The modes have Bose–Einstein statistics, and the structure is frozen at every temperature. Anharmonicity, the long free paths of sound waves, any electrons' heat and a film's interfaces are left out.", "known_error": "It usually reads low, and it failed its check on changes. For about 35 chalcogenide glasses and films at room temperature, it gave a median of about 0.75 of the measured value, and 0.6 to 1.15 for eight in ten. Most bulk selenides read about 0.7, as did Ge₂Sb₂Te₅, the best-measured film, while one laboratory's films and two Te-rich glasses mostly read high. It followed the changes among bulk Ge–Ga–Se glasses, but among like tellurides it did worse than assuming none. Other temperatures are unchecked, and many such glasses soften or crystallise below 600 K.", "at_300_k_w_per_m_k": 0.144, "along_x_y_and_z_at_300_k_w_per_m_k": [0.136, 0.142, 0.154], "by_temperature_w_per_m_k": {"100 K": 0.135, "150 K": 0.14, "200 K": 0.142, "250 K": 0.144, "300 K": 0.144, "400 K": 0.145, "500 K": 0.145, "600 K": 0.145}}, "dielectric_response": {"method": "Perturbation theory in r²SCAN+rVV10 by our DFT code, on one shifted k-point, with the ions' part from the harmonic modes at Γ. One soft mode can dominate that part in a cell.", "known_error": "These weren't checked against measurements, and defect levels in a quenched cell's gap can inflate them. In 99 chalcogenide cells the electronic constant was a median 6% above that of a method in VASP, and the static one 9%. In this cell, the program warned that the k-points may be too few for this response.", "electronic_dielectric_constant": 15.1, "static_dielectric_constant": 32.7, "mean_born_charges_e": {"As": 1.51, "Sb": 3.31, "Se": -1.78, "Te": -0.86}}, "run_times": ["r²SCAN+rVV10 relaxation, perturbation theory with a field and Allen–Feldman sums in our DFT code (100 atoms): 1,122 s on 16 vCPUs (AMD EPYC)."]}